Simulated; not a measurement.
{"formula": "C3H12BN", "space_group": "P2_1/c", "property": "electric field gradients and quadrupole couplings", "method": {"name": "r²SCAN+rVV10", "program": "dft", "known_error": "In our tests on 74 crystals, 83 quadrupole couplings of various elements lay typically 10% from the measured ones, and within 25% four times in five, though small ones can be far off."}, "notes": ["The gradients are for atoms at rest. Vzz is the tensor's principal value of largest size. A coupling is the size of eQVzz/h, for the isotope's tabulated quadrupole moment Q (Stone, IAEA, INDC(NDS)-0833, 2021). A site's number counts its element's sites in the structure's order.", "Our tests had no ²H, and no ¹⁴N in a molecule. Where water or a CH₃, NH₃ or NH₄ group turns, a measured coupling is an average, and can be far smaller.", "The remaining notes are on the crystal's structure and ground state.", "In a crystal of molecules, the gap in r²SCAN+rVV10 was typically 35 to 45% narrower than by G₀W₀ in our tests."], "structure": {"cell": {"a": 9.01, "b": 8.428, "c": 7.192, "beta": 99.56}, "sites": [["C", "4e", 0.0352, 0.1136, 0.298], ["C", "4e", 0.1555, 0.0015, 0.2494], ["C", "4e", 0.3052, 0.0861, 0.2608], ["H", "4e", 0.0221, 0.2162, 0.204], ["H", "4e", 0.0664, 0.158, 0.442], ["H", "4e", 0.0743, 0.5558, 0.2128], ["H", "4e", 0.122, 0.5475, 0.6073], ["H", "4e", 0.1697, 0.599, 0.8471], ["H", "4e", 0.2983, 0.1832, 0.1591], ["H", "4e", 0.3407, 0.1369, 0.4009], ["H", "4e", 0.3243, 0.0399, 0.802], ["H", "4e", 0.3749, 0.6112, 0.1038], ["H", "4e", 0.3971, 0.5681, 0.5903], ["H", "4e", 0.4261, 0.6682, 0.3763], ["H", "4e", 0.431, 0.6168, 0.8117], ["B", "4e", 0.412, 0.5594, 0.2622], ["N", "4e", 0.4267, 0.5214, 0.723]], "relaxed_in": "r²SCAN+rVV10", "starting_structure": "a measured one from the Crystallography Open Database"}, "values": {"sites": {"C1": {"Vzz_1e21_V_per_m2": 0.62, "asymmetry": 0.43}, "C2": {"Vzz_1e21_V_per_m2": -0.54, "asymmetry": 0.72}, "C3": {"Vzz_1e21_V_per_m2": 3.15, "asymmetry": 0.14}, "H1": {"Vzz_1e21_V_per_m2": 2.82, "asymmetry": 0.03, "isotope": "2H", "quadrupole_coupling_size_MHz": 0.195, "highest_NQR_line_MHz": 0.148}, "H2": {"Vzz_1e21_V_per_m2": 2.82, "asymmetry": 0.03, "isotope": "2H", "quadrupole_coupling_size_MHz": 0.195, "highest_NQR_line_MHz": 0.147}, "H3": {"Vzz_1e21_V_per_m2": 2.77, "asymmetry": 0.02, "isotope": "2H", "quadrupole_coupling_size_MHz": 0.191, "highest_NQR_line_MHz": 0.144}, "H4": {"Vzz_1e21_V_per_m2": 2.71, "asymmetry": 0.03, "isotope": "2H", "quadrupole_coupling_size_MHz": 0.187, "highest_NQR_line_MHz": 0.142}, "H5": {"Vzz_1e21_V_per_m2": 2.71, "asymmetry": 0.03, "isotope": "2H", "quadrupole_coupling_size_MHz": 0.187, "highest_NQR_line_MHz": 0.142}, "H6": {"Vzz_1e21_V_per_m2": 2.72, "asymmetry": 0.07, "isotope": "2H", "quadrupole_coupling_size_MHz": 0.188, "highest_NQR_line_MHz": 0.144}, "H7": {"Vzz_1e21_V_per_m2": 2.72, "asymmetry": 0.07, "isotope": "2H", "quadrupole_coupling_size_MHz": 0.188, "highest_NQR_line_MHz": 0.144}, "H8": {"Vzz_1e21_V_per_m2": 1.81, "asymmetry": 0.06, "isotope": "2H", "quadrupole_coupling_size_MHz": 0.125, "highest_NQR_line_MHz": 0.096}, "H9": {"Vzz_1e21_V_per_m2": 1.87, "asymmetry": 0.07, "isotope": "2H", "quadrupole_coupling_size_MHz": 0.129, "highest_NQR_line_MHz": 0.099}, "H10": {"Vzz_1e21_V_per_m2": 3.06, "asymmetry": 0.04, "isotope": "2H", "quadrupole_coupling_size_MHz": 0.212, "highest_NQR_line_MHz": 0.161}, "H11": {"Vzz_1e21_V_per_m2": 1.77, "asymmetry": 0.03, "isotope": "2H", "quadrupole_coupling_size_MHz": 0.122, "highest_NQR_line_MHz": 0.093}, "H12": {"Vzz_1e21_V_per_m2": 3.21, "asymmetry": 0.04, "isotope": "2H", "quadrupole_coupling_size_MHz": 0.222, "highest_NQR_line_MHz": 0.169}, "B": {"Vzz_1e21_V_per_m2": 1.52, "asymmetry": 0.22, "Vzz_axis": "towards a neighbouring N", "isotope": "11B", "quadrupole_coupling_size_MHz": 1.49, "highest_NQR_line_MHz": 0.751}, "N": {"Vzz_1e21_V_per_m2": -3.54, "asymmetry": 0.59, "isotope": "14N", "quadrupole_coupling_size_MHz": 1.75, "highest_NQR_line_MHz": 1.57}}}, "ground_state": {"method": "r²SCAN+rVV10", "program": "dft", "energy_above_hull_meV_per_atom": 174, "magnetic_order": "none"}, "notes_on_the_results": {"notes": ["By Löwdin's projections, B's p orbital along the axis of Vzz holds 0.60 electrons, and the two across it 0.97 each on average. These counts move charge from anions to cations, so they compare only between sites with like neighbours, and to about 0.03 electron. In our tests such counts followed large changes of a gradient, but not always those of about 10%.", "The remaining notes are on the crystal's structure and ground state.", "Its volume ends 7% smaller than in the measured structure from which it began. The calculation leaves out thermal and zero-point expansion."]}, "run_times": {"this_property": ["r²SCAN+rVV10 single point with electric field gradients (68 atoms, 72 k-points): 14 s on 16 vCPUs (AMD EPYC).", "r²SCAN+rVV10 single point (68 atoms, 72 k-points): 27 s on 16 vCPUs (AMD EPYC).", "Together these used 11 vCPU-minutes."]}}